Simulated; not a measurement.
{"formula": "CaAl2O(BO3)2", "space_group": "R-3c", "property": "point defect", "of": {"defect": "Eu on Ca's site"}, "method": {"name": "HSE06 supercell at one k-point, with the atoms held where r²SCAN left them after a search in PBEsol, and corrected for its size", "program": "VASP 6.6.1, with our DFT code for the band gap and the permittivities, and pydefect 0.10.1 for the correction", "known_error": "Levels of a 4f shell weren't checked against measurement, but in r²SCAN Eu's lay 1.1 and 2.9 eV nearer the valence band, in two crystals, than an empirical model of spectra puts them."}, "notes": ["Charges from +1 to −1 were calculated, in a supercell of 96 atoms whose images lie 9.6 Å apart. There, at one mean-value k-point, away from Γ, VASP relaxed nine defect structures with PBEsol, and then, with r²SCAN, the best at each charge that the defect held. A relaxation stops, often at its first step in the second functional, once it is predicted to gain under 4 meV more in the first or 8 meV in the second, and that gain is counted. One that runs out of steps may have up to 50 meV left. The size correction (after Kumagai and Oba) uses a static permittivity of 4.1 to 6.3 by axis.", "Where Eu has a partly filled d or f shell, its levels are less sure, since its structures and spins come from semilocal functionals, and a hybrid too can misplace such a shell. Spin–orbit coupling is left out, though it is strong in the f shell of Eu.", "Each charge's spin was set by Hund's rule. Only the nearest neighbours are listed, so longer bonds may be left out.", "The remaining notes are on the crystal's structure and ground state.", "The gap in r²SCAN is typically 20 to 30% too narrow, by our tests."], "caution": "Some of these results are doubtful; see the notes after them.", "structure": {"cell": {"a": 4.821, "c": 46.675}, "sites": [["Ca", "6b", 0, 0, 0], ["Al", "12c", 0, 0, 0.2141], ["B", "12c", 0, 0, 0.1343], ["O", "6a", 0, 0, 0.25], ["O", "36f", 0.0316, 0.4032, 0.0314]], "relaxed_in": "r²SCAN", "starting_structure": "a calculated one from the Materials Project"}, "values": {"host_band_gap_eV": 6.59, "stable_charges": [1, 0], "transition_levels": [{"charges": "+1/0", "above_valence_band_eV": 2.8, "below_conduction_band_eV": 3.78}]}, "ground_state": {"method": "r²SCAN", "program": "our DFT code", "energy_above_hull_meV_per_atom": 20, "magnetic_order": "none"}, "notes_on_the_results": {"notes": ["VASP then ran HSE06 on two of the defect's structures and on the perfect cell, with the atoms held. Those are the states that were stable in r²SCAN or might become so, with any other spin that lay lowest in PBEsol but that neither of the two could hold, and the hybrid hasn't tested any other charge. The valence-band top is the perfect cell's highest level, moved by r²SCAN's step from its k-point to the true top, and the gap of 6.6 eV is HSE06's by our DFT code.", "As the Fermi level rises through the gap, the defect's charge goes from +1 to 0. (+1/0) lies 2.80 eV above the valence-band top and 3.78 eV below the conduction-band bottom. No negative state was found to be stable in the gap.", "Counting from the valence-band top, the study from r²SCAN's energies, in the same gap, has (+1/0) at 2.81 eV.", "At a charge of +1, with six unpaired electrons and 99% of the atoms' spin on one Eu, it has 6 O at 2.38 Å, where Ca had 6 O at 2.38 Å. At a charge of 0, with seven unpaired electrons and 99% of the atoms' spin on one Eu, it has 6 O at 2.48 Å, where Ca had 6 O at 2.38 Å.", "HSE06 often makes so wide a gap too narrow, by a few tenths of an eV or, in the widest, by over 2 eV, so levels may lie further from one edge or both than is given, and one just inside the true gap may be missed."]}, "run_times": {"this_property": ["Our DFT code, r²SCAN single point (24 atoms, 49 k-points): 8 s on 4 vCPUs (Intel Xeon 6975P-C).", "Our DFT code, HSE06 single point (24 atoms, 16 k-points): 17 s on 16 vCPUs (AMD EPYC).", "Our DFT code, r²SCAN single point with band energies (24 atoms, 100 k-points, bands at 4 k-points): 10 s on 4 vCPUs (AMD EPYC).", "Our DFT code, r²SCAN DFPT Γ-point phonons, permittivity and Born charges with their ground state (24 atoms, 49 k-points, further k-points of its own for the field's response): 34 s on 16 vCPUs (AMD EPYC).", "pydefect, finite-size charge corrections, 9 runs: 2 to 4 s each on 4 vCPUs, summing to 20 s.", "Its runs, timed or not, include those on the perfect crystal, and the semilocal search for the defect's structures."]}}